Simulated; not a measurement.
{"formula": "Ba2MgSeO6", "space_group": "Fm-3m", "property": "Seebeck coefficient against doping and temperature", "of": {"carriers": "holes"}, "method": {"name": "Boltzmann equation at a constant relaxation time, on r²SCAN's bands with spin–orbit coupling", "program": "The DFT code and BoltzTraP2 26.3.1", "known_error": "In our only tests with gaps over 1 eV in r²SCAN, on three oxides and TiCoSb, whose gaps reach 2.2 eV, it fell short of all 14 measured coefficients, typically by a third."}, "notes": ["BoltzTraP2 interpolated the bands from 69 k-points that symmetry leaves distinct, and misses further points near the edges by about 1 meV.", "Each mass is that of one parabolic band with as many holes and the same conductivity or Seebeck coefficient.", "While one sign of carrier conducts, the coefficient depends on how the relaxation time changes with energy, and not on its length. The second set of values has scattering in proportion to the density of states, which in doped crystals missed measurements by more, nearly always falling short, and sometimes had the wrong sign.", "Doping only moves the Fermi level in the static crystal's bands, which is crude at 10²¹ per cm³. Phonon drag and polarons are left out, and whether the crystal can be so doped or so heated isn't calculated.", "The remaining notes are on the crystal's structure and ground state.", "The gap in r²SCAN is typically 20 to 30% too narrow, by our tests."], "caution": "Some of these results are doubtful; see the notes after them.", "structure": {"cell": {"a": 7.967}, "sites": [["Ba", "8c", 0.25, 0.25, 0.25], ["Mg", "4a", 0, 0, 0], ["Se", "4b", 0.5, 0.5, 0.5], ["O", "24e", 0.2701, 0, 0]], "relaxed_in": "r²SCAN", "starting_structure": "a calculated one from the Alexandria database"}, "values": {"net_doping_per_cm3": [1e+18, 1e+19, 1e+20, 1e+21], "seebeck_coefficient_microvolt_per_K": {"300 K": [751, 552, 356, 168], "600 K": [822, 623, 425, 228], "900 K": [854, 659, 461, 263]}, "seebeck_coefficient_with_scattering_by_density_of_states_microvolt_per_K": {"300 K": [687, 489, 297, 135], "600 K": [785, 587, 390, 199], "900 K": [593, 627, 431, 235]}, "conductivity_over_relaxation_time_1e18_per_ohm_m_s": {"300 K": [0.012, 0.12, 1.2, 12], "600 K": [0.011, 0.11, 1.1, 11], "900 K": [0.0096, 0.096, 0.95, 9.3]}, "undoped_seebeck_coefficient_microvolt_per_K": {"900 K": -620}, "undoped_seebeck_coefficient_with_scattering_by_density_of_states_microvolt_per_K": {"900 K": -807}, "undoped_conductivity_over_relaxation_time_1e18_per_ohm_m_s": {"900 K": 0.0012}, "undoped_carriers_of_each_sign_per_cm3": {"900 K": 1.5e+16}, "fermi_level_below_the_valence_band_top_eV": {"300 K": [-0.16, -0.1, -0.03, 0.04], "600 K": [-0.37, -0.25, -0.13, 0.0], "900 K": [-0.61, -0.43, -0.25, -0.06]}, "conductivity_mass_in_electron_masses": {"300 K": [2.3, 2.3, 2.3, 2.3], "600 K": [2.6, 2.6, 2.6, 2.6], "900 K": [2.9, 2.9, 3.0, 3.0]}, "seebeck_mass_in_electron_masses": {"300 K": [7.3, 7.3, 7.3, 7.2], "600 K": [6.3, 6.3, 6.3, 6.1], "900 K": [5.6, 5.6, 5.6, 5.4]}, "highest_power_factor_over_relaxation_time_1e10_W_per_m_K2_s": {"300 K": 34, "600 K": 56, "900 K": 64}, "doping_at_that_power_factor_per_cm3": {"300 K": 1e+21, "600 K": 1e+21, "900 K": 1e+21}, "seebeck_coefficient_at_that_power_factor_microvolt_per_K": {"300 K": 168, "600 K": 228, "900 K": 263}, "gap_of_these_bands_eV": 1.52}, "ground_state": {"method": "r²SCAN", "program": "dft", "energy_above_hull_meV_per_atom": 36, "magnetic_order": "none"}, "notes_on_the_results": {"notes": ["The bands have a gap of 1.52 eV, against a gap of 1.53 eV without spin–orbit coupling.", "Within 0.3 eV of their top, the valence bands have maxima at Γ (one valley, shared by 2 bands) and at Γ (one valley, 0.02 eV lower).", "At 900 K and light doping, the undoped crystal's own electrons and holes shrink the second set's values, which then hang on the gap.", "The undoped values hang on the gap, and the coefficient above all on the assumption that electrons and holes have the same relaxation time. At 900 K they hold only for a perfect crystal, since a real one's defects can outnumber so few carriers. At 900 K the coefficient can be tens of μV/K off, since the sums count no state over 18 kT from the Fermi level. At 300 and 600 K the gap is too wide for the sums to give them.", "The highest power factor is sought among the dopings of 10¹⁷ to 10²¹ per cm³ that give the coefficient the carriers' own sign, and leave the Fermi level within 0.5 eV of the gap. At 300, 600 and 900 K it is still rising at one of those limits."]}, "run_times": {"this_property": ["r²SCAN+SOC single point with band energies, 2 runs (10 atoms, 4×4×4 k-mesh): 11 s (bands at 10 k-points) and 12 s (bands at 20 k-points) on 4 vCPUs (AMD EPYC).", "r²SCAN+SOC single point with band energies (10 atoms, 4×4×4 k-mesh, bands at 67 k-points): 9 s on 16 vCPUs (AMD EPYC).", "BoltzTraP2, band interpolation and Boltzmann transport (10 atoms, 8 bands, 69 irreducible k-points): 5 s on 4 vCPUs (AMD EPYC).", "BoltzTraP2, band interpolation and search for valleys (10 atoms, 8 bands, 69 irreducible k-points): 2 s on 4 vCPUs (AMD EPYC).", "Together these used 4.4 vCPU-minutes."]}}